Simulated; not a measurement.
{"formula": "Sr4Se3S", "space_group": "R-3m", "property": "band gap under pressure", "method": {"name": "r²SCAN+rVV10, from cells of slightly less and more volume with the shape and atoms relaxed, at 0 K", "program": "dft", "known_error": "In our tests of r²SCAN on nine mostly stiff crystals without moments, the gap's dE/d ln V was on average 1.0 eV from the measured one and its dE/dP 7 meV per GPa, though a soft crystal's error per GPa can be many times that."}, "notes": ["The remaining notes are on the crystal's structure and ground state.", "The gap in r²SCAN+rVV10 is typically 20 to 30% too narrow, by our tests."], "values": {"gap_slope_with_pressure_meV_per_GPa": -44.4, "gap_slope_with_log_volume_eV": 2.16, "least_direct_gap_slope_with_log_volume_eV": 1.86, "hydrostatic_bulk_modulus_GPa": 48.5}, "structure": {"cell": {"a": 4.373, "c": 42.869}, "sites": [["Sr", "6c", 0, 0, 0.127], ["Sr", "6c", 0, 0, 0.3757], ["Se", "3a", 0, 0, 0], ["Se", "6c", 0, 0, 0.2486], ["S", "3b", 0, 0, 0.5]], "relaxed_in": "r²SCAN+rVV10", "starting_structure": "a calculated one from the Materials Project"}, "ground_state": {"method": "r²SCAN+rVV10", "program": "dft", "energy_above_hull_meV_per_atom": 4, "band_gap_eV": 2.6, "magnetic_order": "none"}, "notes_on_the_results": {"notes": ["With 2% less and more volume (steps of 0.02 in ln V), and the shape and atoms relaxed, the pressure changes by +1.01 and −0.93 GPa, which is a bulk modulus of 48.5 GPa. Each 1% of volume changes a by 0.34% and c by 0.33%.", "The r²SCAN+rVV10 gap changes by −44 meV when squeezed and by +42 meV when stretched, so dE/d ln V is 2.16 eV and dE/dP is −44.4 meV per GPa.", "The least direct gap changes by −39 meV when squeezed and by +36 meV when stretched, so its dE/d ln V is 1.86 eV and its dE/dP is −38.4 meV per GPa."]}, "run_times": {"this_property": ["r²SCAN+rVV10 relaxation in a fixed cell, 5 runs (8 atoms, 196 k-points): from 7 s to 8 s (both of those: 1 step) on 16 vCPUs (AMD EPYC), summing to 36 s.", "r²SCAN+rVV10 single point with band energies, 3 runs (8 atoms, 49 k-points, bands at 25 k-points): 11 s each on 4 vCPUs (AMD EPYC), summing to 33 s.", "Together these used 12 vCPU-minutes."]}}